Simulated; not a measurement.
{"material": "amorphous B₀.₈La₀.₂O₁.₅ on GaN", "family": "amorphous insulators on GaN and silicon carbide", "design": {"channel": "GaN", "host": "B", "guest": "La", "share": 0.2, "nitrogen": 0}, "what": "one periodic stack of amorphous B₀.₈La₀.₂O₁.₅ and GaN(0001), with two interfaces", "formula": "Ga120La10B40H18N120O84", "method": "Quenched from the melt with the learned potential PET-MAD, and partly relaxed in r²SCAN with the channel's inner planes held. The barriers use this stack's line-up, HSE06 edges for the channel, and dielectric-dependent PBE0 edges for the vibrating glass. The channel is two mirrored halves, whose backs are capped with hydrogen and face each other across a gap.", "check_against_measurements": {"summary": "Barriers for holes were compared with 18 photoemission values from three groups, mostly of simple oxides on GaN. A change of insulator within one group's values was 0.63 eV off, against 1.03 eV for predicting no change, but among the metal oxides alone it was hardly better than predicting no change. Barriers for electrons failed the same check (1.6 eV off, no better than no change), and oxynitrides, the interface's own dipole and the other properties are unchecked.", "properties": {"barrier for holes": {"bar": "missed, with an error in a change of 0.63 eV, where 0.5 was allowed and predicting no change gives 1.03", "least_change_taken_as_resolved": "0.65 eV"}}, "failed": {"barrier for electrons": "an error in a change of 1.63 eV, against a bar of 0.50 and 1.60 for predicting no change"}}, "known_limit": "Against 12 measured cases on GaN and SiC, ten of this method's conduction edges were within about 0.8 eV, as often high as low. MgO's was about 3 eV too low, and that of an oxide of Al and Ti 1.5 eV too high. So a change in the barrier for electrons between insulators was no better than predicting none.", "caveats": ["By our own rule, a cell is partly crystallised if its cations' strongest Bragg peak is over half a perfect crystal's. Glassy ones have 0.15 to 0.4 of it, and some lie between.", "The hybrid's gaps of these glasses can miss those of real films by about 2 eV either way. Silica's is 9.9 eV against a measured 8.9 (Afanas'ev and Stesmans, 2000), and MgO's barriers on GaN are 2.3 eV for holes and 0.1 for electrons, against a measured 1.2 and 2.8 (Supardan and colleagues, 2019)."], "quench_ps": 13.8, "partly_crystallised": false, "strongest_bragg_peak_of_the_cations": 0.149, "barriers_ev": {"electrons": 2.976, "holes": 1.954}, "r2scan_gap_at_one_k_point_ev": 2.291, "largest_force_left_ev_angstrom": 0.147, "structure_from_learned_potential": {"lattice_angstrom": [[9.567, 5.524, 0.0], [-9.567, 5.524, 0.0], [0.0, 0.0, 46.665]], "sites_fractional": [["Ga", 0.994, 0.4985, 0.595], ["Ga", 0.1667, 0.8404, 0.603], ["Ga", 0.9945, 0.998, 0.602], ["Ga", 0.1592, 0.3281, 0.603], ["Ga", 0.3331, 0.6625, 0.6016], ["Ga", 0.3302, 0.1637, 0.5994], ["Ga", 0.5058, 0.5007, 0.6018], ["Ga", 0.6677, 0.8341, 0.5985], ["Ga", 0.4916, 0.985, 0.603], ["Ga", 0.6691, 0.3309, 0.6012], ["Ga", 0.8315, 0.6666, 0.5997], ["Ga", 0.8307, 0.1638, 0.6002], ["N", 0.1639, 0.6688, 0.5891], ["N", 0.3333, 0.9967, 0.587], ["N", 0.1609, 0.1643, 0.5877], ["N", 0.3313, 0.4928, 0.5895], ["N", 0.4974, 0.826, 0.5864], ["N", 0.5015, 0.3315, 0.5882], ["N", 0.6664, 0.6666, 0.586], ["N", 0.8341, 0.0012, 0.5857], ["N", 0.6587, 0.1566, 0.5888], ["N", 0.8305, 0.5014, 0.5855], ["N", 0.9994, 0.8336, 0.588], ["N", 0.997, 0.334, 0.5866], ["Ga", 0.1679, 0.669, 0.5458], ["Ga", 0.3338, 0.9992, 0.5457], ["Ga", 0.1651, 0.1661, 0.546], ["Ga", 0.3332, 0.4987, 0.5467], ["Ga", 0.4999, 0.8331, 0.5453], ["Ga", 0.5005, 0.3334, 0.546], ["Ga", 0.6664, 0.6667, 0.545], ["Ga", 0.834, 0.0001, 0.5449], ["Ga", 0.6648, 0.1643, 0.5464], ["Ga", 0.8319, 0.5003, 0.5442], ["Ga", 0.0005, 0.834, 0.546], ["Ga", 0.9999, 0.3322, 0.5449], ["N", 0.0, 0.5, 0.5319], ["N", 0.1667, 0.8333, 0.5319], ["N", 0.0, 0.0, 0.5319], ["N", 0.1667, 0.3333, 0.5319], ["N", 0.3333, 0.6667, 0.5319], ["N", 0.3333, 0.1667, 0.5319], ["N", 0.5, 0.5, 0.5319], ["N", 0.6667, 0.8333, 0.5319], ["N", 0.5, 0.0, 0.5319], ["N", 0.6667, 0.3333, 0.5319], ["N", 0.8333, 0.6667, 0.5319], ["N", 0.8333, 0.1667, 0.5319], ["Ga", 0.0, 0.5, 0.4899], ["Ga", 0.1667, 0.8333, 0.4899], ["Ga", 0.0, 0.0, 0.4899], ["Ga", 0.1667, 0.3333, 0.4899], ["Ga", 0.3333, 0.6667, 0.4899], ["Ga", 0.3333, 0.1667, 0.4899], ["Ga", 0.5, 0.5, 0.4899], ["Ga", 0.6667, 0.8333, 0.4899], ["Ga", 0.5, 0.0, 0.4899], ["Ga", 0.6667, 0.3333, 0.4899], ["Ga", 0.8333, 0.6667, 0.4899], ["Ga", 0.8333, 0.1667, 0.4899], ["N", 0.1667, 0.6667, 0.4762], ["N", 0.3333, 1.0, 0.4762], ["N", 0.1667, 0.1667, 0.4762], ["N", 0.3333, 0.5, 0.4762], ["N", 0.5, 0.8333, 0.4762], ["N", 0.5, 0.3333, 0.4762], ["N", 0.6667, 0.6667, 0.4762], ["N", 0.8333, 1.0, 0.4762], ["N", 0.6667, 0.1667, 0.4762], ["N", 0.8333, 0.5, 0.4762], ["N", 0.0, 0.8333, 0.4762], ["N", 1.0, 0.3333, 0.4762], ["Ga", 0.1667, 0.6667, 0.4343], ["Ga", 0.3333, 1.0, 0.4343], ["Ga", 0.1667, 0.1667, 0.4343], ["Ga", 0.3333, 0.5, 0.4343], ["Ga", 0.5, 0.8333, 0.4343], ["Ga", 0.5, 0.3333, 0.4343], ["Ga", 0.6667, 0.6667, 0.4343], ["Ga", 0.8333, 1.0, 0.4343], ["Ga", 0.6667, 0.1667, 0.4343], ["Ga", 0.8333, 0.5, 0.4343], ["Ga", 0.0, 0.8333, 0.4343], ["Ga", 1.0, 0.3333, 0.4343], ["N", 0.0, 0.5, 0.4206], ["N", 0.1667, 0.8333, 0.4206], ["N", 0.0, 0.0, 0.4206], ["N", 0.1667, 0.3333, 0.4206], ["N", 0.3333, 0.6667, 0.4206], ["N", 0.3333, 0.1667, 0.4206], ["N", 0.5, 0.5, 0.4206], ["N", 0.6667, 0.8333, 0.4206], ["N", 0.5, 0.0, 0.4206], ["N", 0.6667, 0.3333, 0.4206], ["N", 0.8333, 0.6667, 0.4206], ["N", 0.8333, 0.1667, 0.4206], ["Ga", 0.0, 0.5, 0.3786], ["Ga", 0.1667, 0.8333, 0.3786], ["Ga", 0.0, 0.0, 0.3786], ["Ga", 0.1667, 0.3333, 0.3786], ["Ga", 0.3333, 0.6667, 0.3786], ["Ga", 0.3333, 0.1667, 0.3786], ["Ga", 0.5, 0.5, 0.3786], ["Ga", 0.6667, 0.8333, 0.3786], ["Ga", 0.5, 0.0, 0.3786], ["Ga", 0.6667, 0.3333, 0.3786], ["Ga", 0.8333, 0.6667, 0.3786], ["Ga", 0.8333, 0.1667, 0.3786], ["N", 0.1667, 0.6667, 0.3649], ["N", 0.3333, 1.0, 0.3649], ["N", 0.1667, 0.1667, 0.3649], ["N", 0.3333, 0.5, 0.3649], ["N", 0.5, 0.8333, 0.3649], ["N", 0.5, 0.3333, 0.3649], ["N", 0.6667, 0.6667, 0.3649], ["N", 0.8333, 1.0, 0.3649], ["N", 0.6667, 0.1667, 0.3649], ["N", 0.8333, 0.5, 0.3649], ["N", 0.0, 0.8333, 0.3649], ["N", 1.0, 0.3333, 0.3649], ["H", 0.3333, 1.0, 0.3431], ["H", 0.1667, 0.1667, 0.3431], ["H", 0.3333, 0.5, 0.3431], ["H", 0.5, 0.8333, 0.3431], ["H", 0.6667, 0.6667, 0.3431], ["H", 0.6667, 0.1667, 0.3431], ["H", 0.8333, 0.5, 0.3431], ["H", 0.0, 0.8333, 0.3431], ["H", 1.0, 0.3333, 0.3431], ["Ga", 0.0007, 0.5014, 0.0016], ["Ga", 0.1619, 0.8321, 0.001], ["Ga", 0.9956, 0.9911, 0.996], ["Ga", 0.163, 0.3322, 0.9996], ["Ga", 0.3291, 0.6639, 0.0025], ["Ga", 0.3309, 0.166, 0.0054], ["Ga", 0.493, 0.5045, 0.9994], ["Ga", 0.6696, 0.8282, 0.9976], ["Ga", 0.5077, 0.0074, 0.9983], ["Ga", 0.67, 0.3323, 0.9989], ["Ga", 0.8256, 0.6632, 0.0015], ["Ga", 0.836, 0.164, 0.0016], ["N", 0.1667, 0.6699, 0.0151], ["N", 0.3359, 0.0006, 0.0128], ["N", 0.161, 0.1619, 0.0121], ["N", 0.3275, 0.4973, 0.0159], ["N", 0.5013, 0.8348, 0.0108], ["N", 0.5002, 0.3355, 0.0111], ["N", 0.6592, 0.6621, 0.0149], ["N", 0.8337, 0.9937, 0.0133], ["N", 0.6706, 0.1687, 0.0146], ["N", 0.8316, 0.4984, 0.0136], ["N", 0.9942, 0.8293, 0.0143], ["N", 0.0007, 0.3347, 0.0143], ["Ga", 0.1666, 0.6669, 0.0563], ["Ga", 0.3341, 0.9986, 0.0559], ["Ga", 0.1635, 0.1656, 0.0555], ["Ga", 0.3327, 0.4994, 0.0564], ["Ga", 0.5015, 0.8339, 0.0545], ["Ga", 0.502, 0.3358, 0.0555], ["Ga", 0.6656, 0.6667, 0.0559], ["Ga", 0.8335, 0.998, 0.0549], ["Ga", 0.6677, 0.1671, 0.0558], ["Ga", 0.8333, 0.5, 0.0556], ["Ga", 0.9988, 0.8333, 0.0556], ["Ga", 0.0004, 0.3337, 0.0558], ["N", 0.0, 0.5, 0.0694], ["N", 0.1667, 0.8333, 0.0694], ["N", 0.0, 0.0, 0.0694], ["N", 0.1667, 0.3333, 0.0694], ["N", 0.3333, 0.6667, 0.0694], ["N", 0.3333, 0.1667, 0.0694], ["N", 0.5, 0.5, 0.0694], ["N", 0.6667, 0.8333, 0.0694], ["N", 0.5, 0.0, 0.0694], ["N", 0.6667, 0.3333, 0.0694], ["N", 0.8333, 0.6667, 0.0694], ["N", 0.8333, 0.1667, 0.0694], ["Ga", 0.0, 0.5, 0.1113], ["Ga", 0.1667, 0.8333, 0.1113], ["Ga", 0.0, 0.0, 0.1113], ["Ga", 0.1667, 0.3333, 0.1113], ["Ga", 0.3333, 0.6667, 0.1113], ["Ga", 0.3333, 0.1667, 0.1113], ["Ga", 0.5, 0.5, 0.1113], ["Ga", 0.6667, 0.8333, 0.1113], ["Ga", 0.5, 0.0, 0.1113], ["Ga", 0.6667, 0.3333, 0.1113], ["Ga", 0.8333, 0.6667, 0.1113], ["Ga", 0.8333, 0.1667, 0.1113], ["N", 0.1667, 0.6667, 0.125], ["N", 0.3333, 1.0, 0.125], ["N", 0.1667, 0.1667, 0.125], ["N", 0.3333, 0.5, 0.125], ["N", 0.5, 0.8333, 0.125], ["N", 0.5, 0.3333, 0.125], ["N", 0.6667, 0.6667, 0.125], ["N", 0.8333, 1.0, 0.125], ["N", 0.6667, 0.1667, 0.125], ["N", 0.8333, 0.5, 0.125], ["N", 0.0, 0.8333, 0.125], ["N", 1.0, 0.3333, 0.125], ["Ga", 0.1667, 0.6667, 0.167], ["Ga", 0.3333, 1.0, 0.167], ["Ga", 0.1667, 0.1667, 0.167], ["Ga", 0.3333, 0.5, 0.167], ["Ga", 0.5, 0.8333, 0.167], ["Ga", 0.5, 0.3333, 0.167], ["Ga", 0.6667, 0.6667, 0.167], ["Ga", 0.8333, 1.0, 0.167], ["Ga", 0.6667, 0.1667, 0.167], ["Ga", 0.8333, 0.5, 0.167], ["Ga", 0.0, 0.8333, 0.167], ["Ga", 1.0, 0.3333, 0.167], ["N", 0.0, 0.5, 0.1807], ["N", 0.1667, 0.8333, 0.1807], ["N", 0.0, 0.0, 0.1807], ["N", 0.1667, 0.3333, 0.1807], ["N", 0.3333, 0.6667, 0.1807], ["N", 0.3333, 0.1667, 0.1807], ["N", 0.5, 0.5, 0.1807], ["N", 0.6667, 0.8333, 0.1807], ["N", 0.5, 0.0, 0.1807], ["N", 0.6667, 0.3333, 0.1807], ["N", 0.8333, 0.6667, 0.1807], ["N", 0.8333, 0.1667, 0.1807], ["Ga", 0.0, 0.5, 0.2226], ["Ga", 0.1667, 0.8333, 0.2226], ["Ga", 0.0, 0.0, 0.2226], ["Ga", 0.1667, 0.3333, 0.2226], ["Ga", 0.3333, 0.6667, 0.2226], ["Ga", 0.3333, 0.1667, 0.2226], ["Ga", 0.5, 0.5, 0.2226], ["Ga", 0.6667, 0.8333, 0.2226], ["Ga", 0.5, 0.0, 0.2226], ["Ga", 0.6667, 0.3333, 0.2226], ["Ga", 0.8333, 0.6667, 0.2226], ["Ga", 0.8333, 0.1667, 0.2226], ["N", 0.1667, 0.6667, 0.2363], ["N", 0.3333, 1.0, 0.2363], ["N", 0.1667, 0.1667, 0.2363], ["N", 0.3333, 0.5, 0.2363], ["N", 0.5, 0.8333, 0.2363], ["N", 0.5, 0.3333, 0.2363], ["N", 0.6667, 0.6667, 0.2363], ["N", 0.8333, 1.0, 0.2363], ["N", 0.6667, 0.1667, 0.2363], ["N", 0.8333, 0.5, 0.2363], ["N", 0.0, 0.8333, 0.2363], ["N", 1.0, 0.3333, 0.2363], ["H", 0.3333, 1.0, 0.2582], ["H", 0.1667, 0.1667, 0.2582], ["H", 0.3333, 0.5, 0.2582], ["H", 0.5, 0.8333, 0.2582], ["H", 0.6667, 0.6667, 0.2582], ["H", 0.6667, 0.1667, 0.2582], ["H", 0.8333, 0.5, 0.2582], ["H", 0.0, 0.8333, 0.2582], ["H", 1.0, 0.3333, 0.2582], ["La", 0.8756, 0.2007, 0.8728], ["B", 0.7005, 0.5341, 0.7134], ["O", 0.3248, 0.3569, 0.8594], ["La", 0.6198, 0.9518, 0.7909], ["O", 0.9489, 0.9683, 0.6415], ["O", 0.5706, 0.1868, 0.6585], ["B", 0.1907, 0.1826, 0.7152], ["B", 0.6888, 0.6153, 0.6505], ["O", 0.693, 0.6613, 0.9193], ["O", 0.6911, 0.3166, 0.9594], ["O", 0.8211, 0.5571, 0.7059], ["O", 0.1443, 0.2625, 0.7306], ["O", 0.8888, 0.2832, 0.725], ["La", 0.5328, 0.4921, 0.7725], ["B", 0.2137, 0.5757, 0.9015], ["O", 0.2711, 0.6044, 0.9628], ["B", 0.2226, 0.6972, 0.6981], ["La", 0.8213, 0.5333, 0.9208], ["O", 0.6605, 0.3492, 0.7732], ["O", 0.6088, 0.0258, 0.8735], ["O", 0.6693, 0.3985, 0.8222], ["B", 0.5857, 0.1097, 0.8535], ["B", 0.7367, 0.3897, 0.7985], ["O", 0.6958, 0.6699, 0.6783], ["O", 0.6997, 0.8067, 0.9596], ["O", 0.3215, 0.6648, 0.6402], ["O", 0.2086, 0.1993, 0.821], ["O", 0.9574, 0.495, 0.8435], ["O", 0.8902, 0.1558, 0.9654], ["O", 0.0192, 0.5275, 0.9622], ["O", 0.7995, 0.9156, 0.6818], ["O", 0.1659, 0.5823, 0.8729], ["O", 0.3419, 0.4923, 0.7422], ["O", 0.8701, 0.8127, 0.729], ["B", 0.975, 0.4431, 0.8171], ["O", 0.1476, 0.8252, 0.9623], ["B", 0.2064, 0.2496, 0.849], ["O", 0.7658, 0.3663, 0.6352], ["O", 0.1434, 0.7755, 0.8186], ["O", 0.8732, 0.4282, 0.7956], ["B", 0.8165, 0.9273, 0.6508], ["O", 0.6618, 0.9286, 0.7406], ["B", 0.6615, 0.1845, 0.95], ["O", 0.3059, 0.1386, 0.6375], ["La", 0.0019, 0.978, 0.8961], ["O", 0.0229, 0.9539, 0.9583], ["O", 0.4346, 0.7354, 0.742], ["La", 0.334, 0.8368, 0.8554], ["B", 0.7163, 0.7043, 0.9473], ["O", 0.4544, 0.3468, 0.9164], ["O", 0.5564, 0.0985, 0.7719], ["O", 0.4417, 0.9174, 0.6399], ["O", 0.8561, 0.1603, 0.6387], ["O", 0.6845, 0.4713, 0.8717], ["B", 0.5541, 0.2113, 0.7656], ["O", 0.3041, 0.5358, 0.9076], ["O", 0.7738, 0.6334, 0.9632], ["B", 0.1883, 0.4959, 0.7901], ["B", 0.6335, 0.9049, 0.8734], ["B", 0.019, 0.5088, 0.8697], ["O", 0.1301, 0.4164, 0.7668], ["O", 0.3352, 0.7835, 0.6824], ["B", 0.8804, 0.1892, 0.8069], ["O", 0.3159, 0.53, 0.8007], ["O", 0.7519, 0.1826, 0.9291], ["B", 0.1455, 0.5873, 0.9495], ["B", 0.5603, 0.8157, 0.7278], ["O", 0.1103, 0.3051, 0.641], ["B", 0.4253, 0.6668, 0.8057], ["B", 0.09, 0.8561, 0.8318], ["B", 0.88, 0.2729, 0.6959], ["O", 0.9344, 0.1382, 0.9165], ["O", 0.7768, 0.1064, 0.826], ["B", 0.981, 0.2345, 0.6525], ["O", 0.0045, 0.8877, 0.8162], ["B", 0.6839, 0.7821, 0.6871], ["O", 0.8748, 0.1438, 0.7802], ["B", 0.7118, 0.2845, 0.6584], ["B", 0.6761, 0.38, 0.8522], ["B", 0.99, 0.9435, 0.7915], ["B", 0.218, 0.363, 0.7524], ["B", 0.3687, 0.7908, 0.6531], ["O", 0.0916, 0.0679, 0.7796], ["O", 0.7915, 0.3048, 0.6822], ["O", 0.9848, 0.3184, 0.8193], ["O", 0.5644, 0.5249, 0.6394], ["La", 0.4972, 0.5411, 0.8845], ["O", 0.169, 0.8861, 0.6425], ["O", 0.5551, 0.6933, 0.7992], ["O", 0.9957, 0.7866, 0.9229], ["O", 0.5718, 0.7585, 0.7026], ["La", 0.9663, 0.5158, 0.738], ["O", 0.5555, 0.0636, 0.9608], ["B", 0.3475, 0.2283, 0.9127], ["O", 0.4861, 0.0484, 0.8339], ["O", 0.2087, 0.3624, 0.9612], ["La", 0.9078, 0.0659, 0.7336], ["O", 0.1261, 0.8884, 0.859], ["O", 0.6924, 0.857, 0.6374], ["O", 0.1044, 0.7069, 0.7684], ["O", 0.2675, 0.3042, 0.7748], ["O", 0.0813, 0.1781, 0.8637], ["O", 0.8206, 0.6633, 0.6395], ["O", 0.5809, 0.4924, 0.7237], ["O", 0.2444, 0.1069, 0.9101], ["B", 0.3348, 0.6048, 0.732], ["La", 0.9871, 0.8199, 0.6839], ["B", 0.2747, 0.0196, 0.651], ["O", 0.1005, 0.6967, 0.7006], ["B", 0.8603, 0.1562, 0.9374], ["O", 0.518, 0.1917, 0.7075], ["O", 0.4518, 0.5422, 0.9627], ["O", 0.3396, 0.0338, 0.6771], ["O", 0.6655, 0.2514, 0.8603], ["O", 0.7777, 0.635, 0.7662], ["B", 0.837, 0.766, 0.7563], ["B", 0.3144, 0.4954, 0.9579], ["B", 0.476, 0.1362, 0.6804], ["O", 0.4451, 0.2208, 0.7528], ["O", 0.3306, 0.2379, 0.7119], ["O", 0.1178, 0.5586, 0.8043], ["O", 0.9675, 0.2353, 0.6825], ["O", 0.2245, 0.5921, 0.7163], ["O", 0.3978, 0.7689, 0.8137], ["O", 0.1556, 0.6242, 0.9215], ["B", 0.4287, 0.2148, 0.7235], ["O", 0.8668, 0.8784, 0.7765], ["O", 0.9365, 0.4384, 0.8918], ["B", 0.1901, 0.1924, 0.7928], ["B", 0.1231, 0.6911, 0.7951], ["B", 0.056, 0.8541, 0.9483], ["O", 0.5157, 0.7784, 0.8714], ["O", 0.7675, 0.9391, 0.8759], ["O", 0.0927, 0.0555, 0.7064]]}, "structure_after_r2scan": {"lattice_angstrom": [[9.567, 5.524, 0.0], [-9.567, 5.524, 0.0], [0.0, 0.0, 46.665]], "sites_fractional": [["Ga", 0.9971, 0.501, 0.5946], ["Ga", 0.1681, 0.8425, 0.6021], ["Ga", 0.9949, 0.9989, 0.6021], ["Ga", 0.1597, 0.33, 0.6035], ["Ga", 0.3351, 0.667, 0.6019], ["Ga", 0.3321, 0.166, 0.5992], ["Ga", 0.5071, 0.5035, 0.6022], ["Ga", 0.6694, 0.8361, 0.599], ["Ga", 0.4953, 0.9906, 0.6018], ["Ga", 0.6665, 0.3315, 0.6021], ["Ga", 0.8316, 0.668, 0.6008], ["Ga", 0.8319, 0.1662, 0.6005], ["N", 0.1659, 0.671, 0.5887], ["N", 0.3346, 0.9992, 0.5864], ["N", 0.1621, 0.166, 0.5882], ["N", 0.3319, 0.496, 0.59], ["N", 0.5, 0.8293, 0.5863], ["N", 0.5017, 0.3342, 0.588], ["N", 0.6679, 0.6688, 0.5861], ["N", 0.8353, 0.0037, 0.5859], ["N", 0.6618, 0.1617, 0.5884], ["N", 0.8306, 0.5012, 0.5867], ["N", 0.9992, 0.8343, 0.5879], ["N", 0.9986, 0.3357, 0.5865], ["Ga", 0.1684, 0.6694, 0.5456], ["Ga", 0.334, 0.9997, 0.5454], ["Ga", 0.1652, 0.1663, 0.5462], ["Ga", 0.3334, 0.499, 0.547], ["Ga", 0.5005, 0.8333, 0.5453], ["Ga", 0.5007, 0.3339, 0.546], ["Ga", 0.6666, 0.667, 0.5452], ["Ga", 0.834, 0.0004, 0.5451], ["Ga", 0.6654, 0.1653, 0.5463], ["Ga", 0.8314, 0.5003, 0.5449], ["Ga", 1.0, 0.8339, 0.5461], ["Ga", 0.0001, 0.3321, 0.5449], ["N", 0.0, 0.5, 0.5319], ["N", 0.1667, 0.8333, 0.5319], ["N", 0.0, 0.0, 0.5319], ["N", 0.1667, 0.3333, 0.5319], ["N", 0.3333, 0.6667, 0.5319], ["N", 0.3333, 0.1667, 0.5319], ["N", 0.5, 0.5, 0.5319], ["N", 0.6667, 0.8333, 0.5319], ["N", 0.5, 0.0, 0.5319], ["N", 0.6667, 0.3333, 0.5319], ["N", 0.8333, 0.6667, 0.5319], ["N", 0.8333, 0.1667, 0.5319], ["Ga", 0.0, 0.5, 0.4899], ["Ga", 0.1667, 0.8333, 0.4899], ["Ga", 0.0, 0.0, 0.4899], ["Ga", 0.1667, 0.3333, 0.4899], ["Ga", 0.3333, 0.6667, 0.4899], ["Ga", 0.3333, 0.1667, 0.4899], ["Ga", 0.5, 0.5, 0.4899], ["Ga", 0.6667, 0.8333, 0.4899], ["Ga", 0.5, 0.0, 0.4899], ["Ga", 0.6667, 0.3333, 0.4899], ["Ga", 0.8333, 0.6667, 0.4899], ["Ga", 0.8333, 0.1667, 0.4899], ["N", 0.1667, 0.6667, 0.4762], ["N", 0.3333, 1.0, 0.4762], ["N", 0.1667, 0.1667, 0.4762], ["N", 0.3333, 0.5, 0.4762], ["N", 0.5, 0.8333, 0.4762], ["N", 0.5, 0.3333, 0.4762], ["N", 0.6667, 0.6667, 0.4762], ["N", 0.8333, 1.0, 0.4762], ["N", 0.6667, 0.1667, 0.4762], ["N", 0.8333, 0.5, 0.4762], ["N", 0.0, 0.8333, 0.4762], ["N", 1.0, 0.3333, 0.4762], ["Ga", 0.1667, 0.6667, 0.4343], ["Ga", 0.3333, 1.0, 0.4343], ["Ga", 0.1667, 0.1667, 0.4343], ["Ga", 0.3333, 0.5, 0.4343], ["Ga", 0.5, 0.8333, 0.4343], ["Ga", 0.5, 0.3333, 0.4343], ["Ga", 0.6667, 0.6667, 0.4343], ["Ga", 0.8333, 1.0, 0.4343], ["Ga", 0.6667, 0.1667, 0.4343], ["Ga", 0.8333, 0.5, 0.4343], ["Ga", 0.0, 0.8333, 0.4343], ["Ga", 1.0, 0.3333, 0.4343], ["N", 0.0, 0.5, 0.4206], ["N", 0.1667, 0.8333, 0.4206], ["N", 0.0, 0.0, 0.4206], ["N", 0.1667, 0.3333, 0.4206], ["N", 0.3333, 0.6667, 0.4206], ["N", 0.3333, 0.1667, 0.4206], ["N", 0.5, 0.5, 0.4206], ["N", 0.6667, 0.8333, 0.4206], ["N", 0.5, 0.0, 0.4206], ["N", 0.6667, 0.3333, 0.4206], ["N", 0.8333, 0.6667, 0.4206], ["N", 0.8333, 0.1667, 0.4206], ["Ga", 0.0, 0.5, 0.3786], ["Ga", 0.1667, 0.8333, 0.3786], ["Ga", 0.0, 0.0, 0.3786], ["Ga", 0.1667, 0.3333, 0.3786], ["Ga", 0.3333, 0.6667, 0.3786], ["Ga", 0.3333, 0.1667, 0.3786], ["Ga", 0.5, 0.5, 0.3786], ["Ga", 0.6667, 0.8333, 0.3786], ["Ga", 0.5, 0.0, 0.3786], ["Ga", 0.6667, 0.3333, 0.3786], ["Ga", 0.8333, 0.6667, 0.3786], ["Ga", 0.8333, 0.1667, 0.3786], ["N", 0.1667, 0.6667, 0.3649], ["N", 0.3333, 1.0, 0.3649], ["N", 0.1667, 0.1667, 0.3649], ["N", 0.3333, 0.5, 0.3649], ["N", 0.5, 0.8333, 0.3649], ["N", 0.5, 0.3333, 0.3649], ["N", 0.6667, 0.6667, 0.3649], ["N", 0.8333, 1.0, 0.3649], ["N", 0.6667, 0.1667, 0.3649], ["N", 0.8333, 0.5, 0.3649], ["N", 0.0, 0.8333, 0.3649], ["N", 1.0, 0.3333, 0.3649], ["H", 0.3333, 1.0, 0.3431], ["H", 0.1667, 0.1667, 0.3431], ["H", 0.3333, 0.5, 0.3431], ["H", 0.5, 0.8333, 0.3431], ["H", 0.6667, 0.6667, 0.3431], ["H", 0.6667, 0.1667, 0.3431], ["H", 0.8333, 0.5, 0.3431], ["H", 0.0, 0.8333, 0.3431], ["H", 1.0, 0.3333, 0.3431], ["Ga", 0.004, 0.5048, 0.002], ["Ga", 0.1654, 0.8323, 0.0015], ["Ga", 0.9983, 0.9932, 0.9956], ["Ga", 0.1675, 0.3373, 0.9989], ["Ga", 0.3307, 0.6681, 0.0025], ["Ga", 0.3331, 0.1661, 0.0053], ["Ga", 0.493, 0.5029, 0.9982], ["Ga", 0.6712, 0.8284, 0.9982], ["Ga", 0.5105, 0.0071, 0.9982], ["Ga", 0.673, 0.3323, 0.999], ["Ga", 0.8283, 0.6641, 0.0024], ["Ga", 0.8401, 0.1636, 0.0021], ["N", 0.1668, 0.6708, 0.0165], ["N", 0.3394, 0.0018, 0.0131], ["N", 0.164, 0.1649, 0.0118], ["N", 0.3314, 0.5007, 0.0151], ["N", 0.5054, 0.8371, 0.0117], ["N", 0.5028, 0.3355, 0.0111], ["N", 0.6589, 0.6601, 0.0148], ["N", 0.8359, 0.9925, 0.0139], ["N", 0.674, 0.1691, 0.0146], ["N", 0.8329, 0.4983, 0.014], ["N", 0.9974, 0.8314, 0.0143], ["N", 0.0038, 0.3367, 0.0142], ["Ga", 0.1665, 0.6671, 0.0569], ["Ga", 0.3345, 0.9987, 0.0558], ["Ga", 0.1636, 0.1659, 0.0551], ["Ga", 0.3331, 0.4999, 0.0559], ["Ga", 0.502, 0.8345, 0.0545], ["Ga", 0.5024, 0.3361, 0.0552], ["Ga", 0.665, 0.6662, 0.0557], ["Ga", 0.8337, 0.9976, 0.0552], ["Ga", 0.6678, 0.167, 0.0557], ["Ga", 0.8335, 0.4999, 0.0557], ["Ga", 0.9993, 0.8337, 0.0555], ["Ga", 0.001, 0.3342, 0.0557], ["N", 0.0, 0.5, 0.0694], ["N", 0.1667, 0.8333, 0.0694], ["N", 0.0, 0.0, 0.0694], ["N", 0.1667, 0.3333, 0.0694], ["N", 0.3333, 0.6667, 0.0694], ["N", 0.3333, 0.1667, 0.0694], ["N", 0.5, 0.5, 0.0694], ["N", 0.6667, 0.8333, 0.0694], ["N", 0.5, 0.0, 0.0694], ["N", 0.6667, 0.3333, 0.0694], ["N", 0.8333, 0.6667, 0.0694], ["N", 0.8333, 0.1667, 0.0694], ["Ga", 0.0, 0.5, 0.1113], ["Ga", 0.1667, 0.8333, 0.1113], ["Ga", 0.0, 0.0, 0.1113], ["Ga", 0.1667, 0.3333, 0.1113], ["Ga", 0.3333, 0.6667, 0.1113], ["Ga", 0.3333, 0.1667, 0.1113], ["Ga", 0.5, 0.5, 0.1113], ["Ga", 0.6667, 0.8333, 0.1113], ["Ga", 0.5, 0.0, 0.1113], ["Ga", 0.6667, 0.3333, 0.1113], ["Ga", 0.8333, 0.6667, 0.1113], ["Ga", 0.8333, 0.1667, 0.1113], ["N", 0.1667, 0.6667, 0.125], ["N", 0.3333, 1.0, 0.125], ["N", 0.1667, 0.1667, 0.125], ["N", 0.3333, 0.5, 0.125], ["N", 0.5, 0.8333, 0.125], ["N", 0.5, 0.3333, 0.125], ["N", 0.6667, 0.6667, 0.125], ["N", 0.8333, 1.0, 0.125], ["N", 0.6667, 0.1667, 0.125], ["N", 0.8333, 0.5, 0.125], ["N", 0.0, 0.8333, 0.125], ["N", 1.0, 0.3333, 0.125], ["Ga", 0.1667, 0.6667, 0.167], ["Ga", 0.3333, 1.0, 0.167], ["Ga", 0.1667, 0.1667, 0.167], ["Ga", 0.3333, 0.5, 0.167], ["Ga", 0.5, 0.8333, 0.167], ["Ga", 0.5, 0.3333, 0.167], ["Ga", 0.6667, 0.6667, 0.167], ["Ga", 0.8333, 1.0, 0.167], ["Ga", 0.6667, 0.1667, 0.167], ["Ga", 0.8333, 0.5, 0.167], ["Ga", 0.0, 0.8333, 0.167], ["Ga", 1.0, 0.3333, 0.167], ["N", 0.0, 0.5, 0.1807], ["N", 0.1667, 0.8333, 0.1807], ["N", 0.0, 0.0, 0.1807], ["N", 0.1667, 0.3333, 0.1807], ["N", 0.3333, 0.6667, 0.1807], ["N", 0.3333, 0.1667, 0.1807], ["N", 0.5, 0.5, 0.1807], ["N", 0.6667, 0.8333, 0.1807], ["N", 0.5, 0.0, 0.1807], ["N", 0.6667, 0.3333, 0.1807], ["N", 0.8333, 0.6667, 0.1807], ["N", 0.8333, 0.1667, 0.1807], ["Ga", 0.0, 0.5, 0.2226], ["Ga", 0.1667, 0.8333, 0.2226], ["Ga", 0.0, 0.0, 0.2226], ["Ga", 0.1667, 0.3333, 0.2226], ["Ga", 0.3333, 0.6667, 0.2226], ["Ga", 0.3333, 0.1667, 0.2226], ["Ga", 0.5, 0.5, 0.2226], ["Ga", 0.6667, 0.8333, 0.2226], ["Ga", 0.5, 0.0, 0.2226], ["Ga", 0.6667, 0.3333, 0.2226], ["Ga", 0.8333, 0.6667, 0.2226], ["Ga", 0.8333, 0.1667, 0.2226], ["N", 0.1667, 0.6667, 0.2363], ["N", 0.3333, 1.0, 0.2363], ["N", 0.1667, 0.1667, 0.2363], ["N", 0.3333, 0.5, 0.2363], ["N", 0.5, 0.8333, 0.2363], ["N", 0.5, 0.3333, 0.2363], ["N", 0.6667, 0.6667, 0.2363], ["N", 0.8333, 1.0, 0.2363], ["N", 0.6667, 0.1667, 0.2363], ["N", 0.8333, 0.5, 0.2363], ["N", 0.0, 0.8333, 0.2363], ["N", 1.0, 0.3333, 0.2363], ["H", 0.3333, 1.0, 0.2582], ["H", 0.1667, 0.1667, 0.2582], ["H", 0.3333, 0.5, 0.2582], ["H", 0.5, 0.8333, 0.2582], ["H", 0.6667, 0.6667, 0.2582], ["H", 0.6667, 0.1667, 0.2582], ["H", 0.8333, 0.5, 0.2582], ["H", 0.0, 0.8333, 0.2582], ["H", 1.0, 0.3333, 0.2582], ["La", 0.8782, 0.1915, 0.8761], ["B", 0.7417, 0.538, 0.7138], ["O", 0.3396, 0.3642, 0.8625], ["La", 0.6772, 0.9777, 0.7952], ["O", 0.9541, 0.9745, 0.6415], ["O", 0.5528, 0.1871, 0.6666], ["B", 0.2213, 0.2101, 0.718], ["B", 0.6895, 0.6176, 0.6516], ["O", 0.7151, 0.6713, 0.9199], ["O", 0.7042, 0.3169, 0.9597], ["O", 0.8702, 0.5966, 0.7067], ["O", 0.1801, 0.3008, 0.7304], ["O", 0.9101, 0.3206, 0.7256], ["La", 0.5651, 0.5138, 0.7711], ["B", 0.2283, 0.5581, 0.9085], ["O", 0.2881, 0.6617, 0.965], ["B", 0.2642, 0.7285, 0.6988], ["La", 0.8533, 0.5411, 0.9239], ["O", 0.6708, 0.3679, 0.7875], ["O", 0.6145, 0.006, 0.875], ["O", 0.7231, 0.3883, 0.8363], ["B", 0.5688, 0.0996, 0.8669], ["B", 0.7692, 0.4105, 0.8094], ["O", 0.6892, 0.6603, 0.6801], ["O", 0.6989, 0.802, 0.9603], ["O", 0.3307, 0.6857, 0.6402], ["O", 0.2234, 0.2274, 0.8217], ["O", 0.0547, 0.5696, 0.8449], ["O", 0.8995, 0.1476, 0.9668], ["O", 0.0282, 0.5429, 0.9631], ["O", 0.8079, 0.9102, 0.6819], ["O", 0.2048, 0.5544, 0.8788], ["O", 0.3831, 0.5254, 0.7424], ["O", 0.9076, 0.8544, 0.7296], ["B", 0.0217, 0.4954, 0.8185], ["O", 0.1616, 0.8341, 0.9627], ["B", 0.2199, 0.2622, 0.851], ["O", 0.7349, 0.3587, 0.6385], ["O", 0.1888, 0.8276, 0.8155], ["O", 0.9061, 0.481, 0.8015], ["B", 0.8203, 0.9217, 0.6513], ["O", 0.6945, 0.9632, 0.7437], ["B", 0.6722, 0.1837, 0.9506], ["O", 0.3236, 0.1453, 0.6374], ["La", 0.0044, 0.9643, 0.8946], ["O", 0.0265, 0.9522, 0.9582], ["O", 0.4634, 0.7698, 0.7454], ["La", 0.3287, 0.8199, 0.8578], ["B", 0.7288, 0.708, 0.9482], ["O", 0.4511, 0.323, 0.9185], ["O", 0.591, 0.1208, 0.7855], ["O", 0.4594, 0.9396, 0.6395], ["O", 0.8539, 0.1708, 0.6391], ["O", 0.6996, 0.4678, 0.8818], ["B", 0.5796, 0.2279, 0.778], ["O", 0.3114, 0.5114, 0.92], ["O", 0.7862, 0.6378, 0.964], ["B", 0.2238, 0.5386, 0.7891], ["B", 0.636, 0.8846, 0.8753], ["B", 0.066, 0.5157, 0.8707], ["O", 0.1697, 0.4569, 0.7656], ["O", 0.379, 0.8112, 0.6829], ["B", 0.9293, 0.2404, 0.8077], ["O", 0.3434, 0.5654, 0.8021], ["O", 0.7652, 0.1793, 0.9304], ["B", 0.1633, 0.6167, 0.9526], ["B", 0.5952, 0.8417, 0.7333], ["O", 0.1078, 0.3115, 0.6413], ["B", 0.4617, 0.697, 0.8074], ["B", 0.1139, 0.8799, 0.8312], ["B", 0.8832, 0.2957, 0.6971], ["O", 0.9324, 0.1143, 0.918], ["O", 0.8253, 0.1582, 0.8269], ["B", 0.978, 0.2446, 0.6529], ["O", 0.0331, 0.9204, 0.8163], ["B", 0.7018, 0.7795, 0.6913], ["O", 0.9245, 0.1889, 0.7815], ["B", 0.691, 0.2843, 0.6628], ["B", 0.6941, 0.3675, 0.8649], ["B", 0.0221, 0.9769, 0.7915], ["B", 0.2545, 0.3979, 0.7529], ["B", 0.3917, 0.8134, 0.6529], ["O", 0.126, 0.098, 0.7791], ["O", 0.7825, 0.314, 0.6851], ["O", 0.0329, 0.3732, 0.8185], ["O", 0.5654, 0.5299, 0.6396], ["La", 0.5146, 0.5336, 0.8896], ["O", 0.1772, 0.8924, 0.6411], ["O", 0.5864, 0.7131, 0.7993], ["O", 0.0127, 0.7887, 0.9232], ["O", 0.6117, 0.7634, 0.7124], ["La", 0.0191, 0.5565, 0.7392], ["O", 0.5634, 0.0635, 0.9607], ["B", 0.3473, 0.2048, 0.9133], ["O", 0.4492, 0.0563, 0.8535], ["O", 0.1978, 0.3692, 0.9604], ["La", 0.9394, 0.1064, 0.7339], ["O", 0.1237, 0.8785, 0.8594], ["O", 0.697, 0.8573, 0.6376], ["O", 0.1313, 0.7657, 0.7656], ["O", 0.2979, 0.337, 0.7758], ["O", 0.0938, 0.1847, 0.865], ["O", 0.8213, 0.6698, 0.6403], ["O", 0.6221, 0.466, 0.7244], ["O", 0.2444, 0.0844, 0.9097], ["B", 0.3739, 0.6392, 0.7338], ["La", 0.0253, 0.855, 0.6864], ["B", 0.2809, 0.024, 0.6507], ["O", 0.1423, 0.7278, 0.7002], ["B", 0.8668, 0.1433, 0.939], ["O", 0.491, 0.1342, 0.716], ["O", 0.4512, 0.5143, 0.9598], ["O", 0.3193, 0.0278, 0.6794], ["O", 0.6631, 0.2363, 0.8754], ["O", 0.7991, 0.6698, 0.7648], ["B", 0.8663, 0.8027, 0.7562], ["B", 0.3205, 0.4665, 0.9491], ["B", 0.4564, 0.1173, 0.6872], ["O", 0.4783, 0.2313, 0.7608], ["O", 0.3564, 0.2448, 0.7215], ["O", 0.1535, 0.6108, 0.798], ["O", 0.9653, 0.252, 0.6831], ["O", 0.2656, 0.6253, 0.7172], ["O", 0.4481, 0.8051, 0.8175], ["O", 0.1664, 0.62, 0.9226], ["B", 0.441, 0.2, 0.7326], ["O", 0.8957, 0.9136, 0.7771], ["O", 0.9567, 0.4355, 0.8873], ["B", 0.2169, 0.2231, 0.7933], ["B", 0.1604, 0.7461, 0.7914], ["B", 0.0682, 0.8594, 0.9487], ["O", 0.5177, 0.7585, 0.8767], ["O", 0.7716, 0.9211, 0.8733], ["O", 0.1191, 0.0932, 0.706]]}, "definitions": "The barrier for holes is the channel's valence edge less the insulator's, and that for electrons is the insulator's conduction edge less the channel's. By our own rule, the glass's valence edge passes over one filled level for every 20 anions, which in oxides usually puts it 0.2 to 0.7 eV under the highest, and with nitrogen can put it further. Its conduction edge passes over up to as many empty levels that are spread over fewer than ten atoms.", "run_times": ["r²SCAN and HSE06 on the channel's crystal (4 atoms): 11 s on 16 vCPUs (Intel Xeon).", "melt, quench and vibrations of the glass with PET-MAD, 6 runs (125 atoms): 1,100 to 3,054 s each on 4 vCPUs (AMD EPYC, Intel Xeon).", "r²SCAN relaxation of the glass in the DFT code, 6 runs (125 atoms): 341 to 1,145 s each on 16 vCPUs (AMD EPYC, Intel Xeon).", "levels of the glass in the DFT code, once with HSE06 and twice with dielectric-dependent PBE0, 6 runs (125 atoms): 296 to 749 s each on 16 vCPUs (AMD EPYC, Intel Xeon).", "melt and quench of the insulator on the channel with PET-MAD, 10 runs (302 atoms): 849 to 2,115 s each on 16 vCPUs (AMD EPYC, Intel Xeon).", "r²SCAN relaxation of the stack in the DFT code, 10 runs (392 atoms): 367 to 1,324 s each on 16 vCPUs (AMD EPYC, Intel Xeon)."]}